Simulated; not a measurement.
{"material": "amorphous Al₆₉Si₂₆B₅ oxide", "nominal_atomic_percent": {"Al": 26.24, "B": 1.9, "O": 61.98, "Si": 9.89}, "how_its_cells_were_made": "The learned potential PET-MAD-S 1.6 cooled 6 melts of about 100 atoms (starting temperature 4100 to 4500 K) at 110 to 120 K/ps, with its pressure corrected to DFT's, to 45% of their starting temperature, and then to 300 K in a few ps. VASP, in r²SCAN+rVV10 without spin, then relaxed each glass's atoms and volume at 0 K. Springs kept the hot anions from pairing. So fast a quench leaves more disorder than a real glass has, and the composition may really crystallise or unmix.", "cell": "Number 3 of 6. One cell's values scatter about the glass's.", "atoms_in_the_cell": {"Al": 26, "B": 2, "O": 62, "Si": 10}, "structure": {"method": "A learned potential's quench, last relaxed in r²SCAN+rVV10 by our DFT code.", "cubic_cell_side_angstrom": 10.526, "positions_angstrom": {"Al": [[3.55, 1.73, 9.48], [9.67, 2.87, 2.0], [0.16, 5.73, 5.04], [0.11, 1.25, 9.06], [9.56, 6.62, 9.53], [5.07, 2.14, 1.55], [5.79, 3.87, 3.47], [5.0, 1.14, 6.62], [9.49, 10.36, 1.31], [5.41, 10.01, 10.16], [5.48, 6.04, 6.51], [4.07, 8.06, 8.84], [6.89, 3.87, 0.64], [1.63, 4.93, 2.88], [3.94, 4.66, 10.06], [1.97, 6.52, 10.06], [1.21, 7.76, 7.33], [3.01, 8.78, 1.38], [8.06, 1.33, 7.22], [8.61, 0.64, 4.21], [5.88, 8.64, 6.97], [7.39, 7.85, 4.34], [0.17, 0.07, 5.97], [8.97, 3.47, 9.44], [2.47, 10.52, 7.73], [0.25, 7.44, 1.93]], "B": [[6.89, 10.49, 1.78], [9.6, 8.21, 5.48]], "O": [[8.92, 4.59, 2.73], [5.04, 3.92, 0.63], [4.07, 0.72, 8.05], [8.08, 7.02, 2.99], [3.07, 5.39, 2.09], [0.74, 6.96, 8.88], [5.37, 5.56, 3.33], [0.2, 8.72, 6.14], [4.62, 7.37, 7.27], [0.79, 3.77, 1.79], [6.18, 8.92, 3.73], [1.71, 7.55, 0.92], [0.3, 2.83, 9.94], [8.64, 3.1, 0.63], [4.03, 2.22, 5.67], [6.9, 9.89, 0.58], [1.88, 0.99, 9.07], [5.74, 0.48, 2.34], [8.9, 8.16, 9.08], [3.26, 6.83, 4.28], [7.07, 3.95, 4.68], [5.62, 9.01, 8.71], [9.23, 5.08, 8.98], [1.8, 0.47, 6.25], [4.1, 0.23, 4.08], [9.5, 0.12, 10.11], [2.8, 2.5, 0.42], [4.23, 7.78, 2.08], [2.11, 10.02, 2.23], [9.68, 6.45, 0.88], [1.55, 6.38, 6.24], [0.08, 1.21, 1.81], [10.37, 10.29, 7.95], [10.11, 8.96, 1.94], [9.15, 1.0, 5.9], [6.58, 2.97, 2.15], [6.24, 4.89, 7.53], [2.02, 1.75, 3.62], [6.64, 7.33, 5.9], [8.14, 0.18, 2.4], [9.71, 4.32, 5.24], [7.76, 10.29, 7.98], [0.53, 6.3, 3.26], [2.07, 4.75, 10.19], [6.38, 2.14, 7.28], [4.34, 2.74, 3.16], [4.92, 1.18, 10.52], [8.65, 9.03, 4.92], [0.04, 0.11, 4.11], [6.87, 0.9, 4.61], [4.1, 5.08, 6.0], [7.02, 3.37, 9.43], [5.45, 10.05, 6.03], [9.44, 6.89, 5.46], [9.19, 2.14, 8.29], [2.53, 8.75, 7.99], [3.69, 6.44, 9.61], [1.82, 4.63, 4.6], [9.04, 2.37, 3.61], [7.25, 5.55, 0.85], [4.37, 3.38, 8.74], [3.82, 9.16, 10.37]], "Si": [[8.38, 5.95, 1.88], [3.53, 1.74, 4.23], [5.97, 3.49, 8.21], [5.7, 10.37, 4.16], [1.13, 0.53, 2.97], [1.47, 3.37, 0.34], [8.59, 3.83, 4.24], [4.08, 6.42, 2.89], [9.04, 9.71, 8.78], [2.81, 5.72, 5.36]]}}, "density": {"method": "The volume that VASP's r²SCAN+rVV10 gave after the learned potential's quench.", "known_error": "It was 4% from the measured density (root mean square) in 45 oxide glasses and dense films.", "g_per_cm3": 2.84}, "thermal_conductivity": {"method": "Calculated by the harmonic theory of Allen and Feldman, in r²SCAN+rVV10 without spin, by our plane-wave PAW DFT code. That relaxed the cell's atoms again at its volume, to 0.003 eV/Å, and found its force constants by perturbation theory, at 500 eV and Γ. They were interpolated to 4×4×4 wavevectors, with the long-ranged forces of the Born charges. A mode's diffusivity sums its couplings to the others by the heat flux, and we gave that sum's delta function a Gaussian's standard deviation of 1.6 meV, which is four spacings of the lower half of the modes. The modes have Bose–Einstein statistics, and the structure is frozen at every temperature. Anharmonicity, the long free paths of sound waves, any electrons' heat and a film's interfaces are left out.", "known_error": "It usually reads low, and it failed its check on films. For about 55 bulk oxide glasses at room temperature, it gave a median 0.8 of the measured value, and 0.65 to 1.1 for eight in ten. About a quarter of those were measured as diffusivities, which we multiplied by our own heat capacities. For 19 oxide and nitride films the median was 0.8 too, but that range was 0.5 to 1.6, and it predicted the changes between one laboratory's films no better than assuming none. In–Zn and In–Ga–Zn oxides read 0.45 to 0.75, and no oxide of Hf or Zr could be checked. Other temperatures are nearly unchecked, and the cold values can be much lower still, as Si₃N₄'s was at 100 K.", "at_300_k_w_per_m_k": 1.13, "along_x_y_and_z_at_300_k_w_per_m_k": [1.2, 1.11, 1.08], "by_temperature_w_per_m_k": {"100 K": 0.464, "150 K": 0.71, "200 K": 0.894, "250 K": 1.03, "300 K": 1.13, "400 K": 1.26, "500 K": 1.34, "600 K": 1.39}}, "dielectric_response": {"method": "Perturbation theory in r²SCAN+rVV10 by our DFT code, on a shifted 2×2×2 mesh, with the ions' part from the harmonic modes at Γ. One soft mode can dominate that part in a cell.", "known_error": "These weren't themselves checked against measurements. In 356 oxide cells both constants were a median 2% above those of a method in VASP, whose static constant erred by about 25% against measured oxides. That one was 1.6 to 1.8 times too high for five of nine films with much La or Zr, and only 0.4 to 0.6 of the four highest measured constants, those of Nb₂O₅, SrTa₂O₆, LaLuO₃ and a bismuth borate.", "electronic_dielectric_constant": 2.6, "static_dielectric_constant": 6.88, "mean_born_charges_e": {"Al": 2.76, "B": 2.03, "O": -1.73, "Si": 3.15}}, "run_times": ["r²SCAN+rVV10 relaxation, perturbation theory with a field and Allen–Feldman sums in our DFT code (100 atoms): 336 s on 16 vCPUs (AMD EPYC)."]}